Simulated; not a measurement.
{"formula": "La7ZnCl12", "space_group": "R-3", "property": "effective masses", "method": {"name": "r²SCAN+rVV10 without spin–orbit coupling or phonons, as the bare bands' conductivity masses, averaged over each edge's carriers at 300 K", "program": "The DFT code and BoltzTraP2 26.3.1", "known_error": "We have no test on magnets, whose masses depend strongly on the functional."}, "notes": ["A carrier's mass is the harmonic mean over directions.", "The distance to the next band is the least at one k-point, among the states within 0.1 eV of the edge.", "The masses are averaged over magnetic domains.", "The moments are held in their order, which a real crystal may have lost at 300 K. Another order, even of nearly the same energy, can halve or double a heavy mass.", "The remaining notes are on the crystal's structure and ground state.", "r²SCAN+rVV10 can choose the wrong magnetic order, or give one to a crystal that really has none."], "caution": "Some of these results are doubtful; see the notes after them.", "structure": {"cell": {"a": 15.592, "c": 8.576}, "sites": [["La", "3a", 0, 0, 0], ["La", "18f", 0.0409, 0.1725, 0.2979], ["Zn", "3b", 0, 0, 0.5], ["Cl", "18f", 0.0416, 0.5895, 0.1584], ["Cl", "18f", 0.0457, 0.1914, 0.8594]], "relaxed_in": "r²SCAN+rVV10", "starting_structure": "a calculated one from the Alexandria database"}, "values": {"electron_mass_mₑ": 0.42, "electron_masses_by_direction_mₑ": {"in the ab plane": 9.7, "along c": 0.14}, "electron_density_of_states_mass_mₑ": 2.3, "effective_density_of_conduction_states_at_300_K_per_cm3": 8.5e+19, "distance_to_the_next_conduction_band_of_its_spin_eV": 0.28, "hole_mass_mₑ": 0.51, "hole_masses_by_direction_mₑ": {"in the ab plane": 5.6, "along c": 0.18}, "hole_density_of_states_mass_mₑ": 2.2, "effective_density_of_valence_states_at_300_K_per_cm3": 8.2e+19, "distance_to_the_next_valence_band_of_its_spin_eV": 0.03}, "ground_state": {"method": "r²SCAN+rVV10", "program": "dft", "energy_above_hull_meV_per_atom": 76, "magnetic_order": "antiferromagnetic"}, "notes_on_the_results": {"notes": ["HSE06 leaves no gap, so the real crystal may be a semimetal without these band edges.", "The magnetic cell is twice as large as the crystal's primitive cell. That folds the bands, so the next band can be the same one, brought from another wavevector.", "A check of the slopes at some points suggests that the interpolation makes the electrons about 8% too heavy.", "A check of the slopes at some points suggests that the interpolation makes the holes about 11% too heavy.", "The remaining notes are on the crystal's structure and ground state.", "In r²SCAN+rVV10, a gap as narrow as this crystal's is often half the real one, or less."]}, "run_times": {"this_property": ["r²SCAN+rVV10 single point with band energies, 6 runs (40 atoms, 108 k-points, spin-polarised): from 3.9 min (bands at 31 k-points) to 15 min (bands at 274 k-points) on 16 vCPUs (Intel Xeon), summing to 64 min.", "BoltzTraP2, band interpolation and Boltzmann transport (40 atoms, 22 bands, 780 irreducible k-points): 30 s on 4 vCPUs (Intel Xeon).", "Together these used 17 vCPU-hours."]}}